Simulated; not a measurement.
{"formula": "La4NiCu3", "space_group": "Pm", "property": "relaxed structure and formation energy", "method": {"name": "r²SCAN", "program": "dft", "known_error": "On alloys and other crystals with few anions or none in our tests, it missed measured formation enthalpies by 0.05 eV per atom and volumes by 1.5% on average. Its competing phases and elements may have used any of our builds. Put on one zero, their energies agreed within 0.13 meV per atom in nine of ten, but about one magnetic run in fifty ended in another state."}, "notes": ["A learned potential took the relaxation's first steps, and DFT finished it. No distortion of lower symmetry was looked for, except any that an order of spins or orbitals brings, so the crystal may be unstable against one.", "The hull is built from a list of measured and predicted phases of these elements, in the same method. Most of those were relaxed by a learned potential and then loosely by DFT, which in a few left the potential's cell as it was.", "In our tests the cohesive energies of 22 transition metals missed by 0.4 eV per atom on average, and a compound carries its elements' errors in proportion.", "The states at the Fermi level are averaged over about 0.1 eV.", "A label such as La1 counts that element's sites, in the structure's order.", "The formation energy is relative to double hcp La, ferromagnetic fcc Ni and fcc Cu.", "Our list of phases has no other structure of this formula, so none was compared."], "values": {"formation_energy_eV_per_atom": -0.186, "energy_above_hull_meV_per_atom": 8, "cohesive_energy_eV_per_atom": 4.19, "band_gap_eV": 0.0, "states_at_fermi_level_per_eV_per_atom": 0.96, "unenhanced_sommerfeld_coefficient_mJ_per_K2_per_mol_of_atoms": 2.27, "density_g_per_cm3": 6.92, "volume_Å3_per_atom": 24.14, "magnetic_order": "none", "dimensions_of_bonding": 3, "is_polar": true, "nearest_neighbours_Å": {"Cu–Cu": 2.6, "Ni–Cu": 2.63, "La–Ni": 2.87, "La–Cu": 2.89}, "neighbours": {"La1": "5 Cu (1 at 2.95, 2 at 3.17 and 2 at 3.19 Å), 2 Ni at 2.97 and 3.00 Å and 7 La at 3.69 to 4.01 Å", "La2": "1 Ni at 2.87 Å, 6 Cu at 3.02 to 3.30 Å and 7 La at 3.71 to 4.01 Å", "La3": "5 Cu at 2.89 to 3.30 Å, 2 Ni at 3.10 Å and 7 La at 3.76 to 4.00 Å", "La4": "5 Cu at 2.96 to 3.16 Å, 2 Ni at 3.21 Å and 7 La at 3.69 to 4.00 Å", "Ni": "2 Cu at 2.63 Å and 7 La at 2.87 to 3.21 Å", "Cu1 and Cu3": "2 Cu at 2.60 Å (123° apart) and 7 La at 2.95 to 3.30 Å", "Cu2": "2 Ni at 2.63 Å and 7 La at 2.89 to 3.19 Å"}, "lowest_mixture_of_other_formulas": [{"formula": "LaCu2", "space_group": "P6/mmm", "share_of_atoms": 0.5, "formation_energy_eV_per_atom": -0.195, "structure_is_from": "the Materials Project"}, {"formula": "La7Ni3", "space_group": "P6_3mc", "share_of_atoms": 0.417, "formation_energy_eV_per_atom": -0.2, "structure_is_from": "the Materials Project"}, {"formula": "LaCu", "space_group": "Pnma", "share_of_atoms": 0.083, "formation_energy_eV_per_atom": -0.162, "structure_is_from": "the Materials Project"}], "energy_above_that_mixture_meV_per_atom": 8}, "structure": {"cell": {"a": 5.608, "b": 4.573, "c": 7.531, "beta": 90.38}, "sites": [["La", "1a", 0, 0, 0], ["La", "1a", 0.2995, 0, 0.4857], ["La", "1b", 0.502, 0.5, 0.8588], ["La", "1b", 0.7839, 0.5, 0.3474], ["Ni", "1a", 0.4986, 0, 0.136], ["Cu", "1a", 0.8018, 0, 0.636], ["Cu", "1b", 0.2868, 0.5, 0.2067], ["Cu", "1b", 0.9997, 0.5, 0.7076]], "relaxed_in": "r²SCAN", "before_relaxation": {"source": "a guess, made by putting other elements into another crystal's structure, and relaxing or resizing it with learned potentials", "space_group": "Pm", "cell": {"a": 5.654, "b": 4.563, "c": 7.497, "beta": 90.12}, "sites": [["La", "1a", 0, 0, 0], ["La", "1a", 0.2821, 0, 0.4877], ["La", "1b", 0.503, 0.5, 0.865], ["La", "1b", 0.7569, 0.5, 0.3488], ["Ni", "1a", 0.4908, 0, 0.1391], ["Cu", "1a", 0.7888, 0, 0.6378], ["Cu", "1b", 0.2628, 0.5, 0.21], ["Cu", "1b", 0.9971, 0.5, 0.7069]]}}, "notes_on_the_results": {"notes": ["The relaxed crystal is itself among the listed phases, one built by analogy with a form of Nd₄NiCu₃.", "No lower state came from starting with parallel or opposed spins."]}, "run_times": {"relaxation_and_ground_state": ["The learned potential PET-OMat, first guess at the structure, which DFT may not use (8 atoms): 11 s on 4 vCPUs (AMD EPYC).", "r²SCAN single point, 21 runs (8 atoms): from 19 s (160 k-points, light settings) to 78 s (160 k-points, spin-polarised, light settings) on 4 vCPUs (AMD EPYC), summing to 21 min.", "r²SCAN single point (8 atoms, 480 k-points): 21 s on 16 vCPUs (AMD EPYC).", "r²SCAN relaxation, 2 runs (8 atoms): 29 s (192 k-points, 8 steps) and 31 s (200 k-points, 9 steps) on 16 vCPUs (AMD EPYC).", "r²SCAN single point with band energies (8 atoms, 240 k-points, bands at 320 k-points): 25 s on 16 vCPUs (AMD EPYC).", "Together these used 1.9 vCPU-hours."]}}